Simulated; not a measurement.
{"formula": "Sc6Ni2Rh", "space_group": "Immm", "property": "plasma frequency and Fermi velocity", "method": {"name": "r²SCAN", "program": "The DFT code and BoltzTraP2 26.3.1", "known_error": "In our tests on 28 metals, its plasma frequencies missed the measured ones by 13% in the median and were mostly too high, most of all in the magnets Fe and FeSn, at 1.7 and 2.6 times the measured."}, "notes": ["BoltzTraP2 interpolated the bands from 729 irreducible k-points. The sums over the Fermi surface are at 300 K, without spin–orbit coupling. The plasma frequency is Drude's, unscreened. All electrons are taken to have one mean free path λ, which isn't calculated. Correlations that make electrons heavier are left out."], "structure": {"cell": {"a": 8.586, "b": 8.763, "c": 9.031}, "sites": [["Sc", "8l", 0, 0.1736, 0.2013], ["Sc", "8m", 0.3218, 0, 0.2623], ["Sc", "8n", 0.3081, 0.258, 0], ["Ni", "4e", 0.1509, 0, 0], ["Ni", "4g", 0, 0.3742, 0], ["Rh", "2b", 0, 0.5, 0.5], ["Rh", "2c", 0.5, 0.5, 0]], "relaxed_in": "r²SCAN", "starting_structure": "a calculated one from the Alexandria database"}, "values": {"plasma_frequency_eV": 1.99, "rms_fermi_velocity_1e5_m_per_s": 1.82, "resistivity_times_mean_free_path_1e-16_ohm_m2": 24.7, "lowest_plasma_frequency_eV": 1.76, "highest_plasma_frequency_eV": 2.21, "resistivity_times_mean_free_path_along_best_axis_1e-16_ohm_m2": 22.7, "resistivity_times_mean_free_path_along_worst_axis_1e-16_ohm_m2": 29.0}, "ground_state": {"method": "r²SCAN", "program": "dft", "energy_above_hull_meV_per_atom": 10, "magnetic_order": "none"}, "notes_on_the_results": {"notes": ["The plasma frequency is 2.21 eV along b, 1.98 along c and 1.76 along a, with a root mean square of 1.99. On their own k-mesh, these sums have 0.87 states per eV and atom at the Fermi level.", "The resistivity times λ is 22.7 × 10⁻¹⁶ Ω m² along b, 23.3 along c and 29.0 along a, with a harmonic mean of 24.7."]}, "run_times": {"this_property": ["r²SCAN single point with band energies, 7 runs (18 atoms, 5×5×5 k-mesh): from 15 s (bands at 46 k-points) to 59 s (bands at 729 k-points) on 16 vCPUs (AMD EPYC), summing to 4.1 min.", "BoltzTraP2, band interpolation and Boltzmann transport, 4 runs (18 atoms, 12 bands): from 4 s (46 irreducible k-points) to 7 s (729 irreducible k-points) on 4 vCPUs (AMD EPYC), summing to 21 s.", "Together these used 68 vCPU-minutes."]}}